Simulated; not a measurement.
{"series": "Guests making the same hops into vacancies of amorphous Ta₃₆Si₁₄N₅₀, in which only the guest changes", "guest": "Zn", "host": "amorphous Ta₃₆Si₁₄N₅₀", "what": "One Zn atom on a site of Ta, hopping into a vacancy of that site's element beside it. A real glass needn't diffuse by vacancies, which can close up, above all when it's warm.", "method": "Plane-wave PAW DFT in our DFT code, in neutral cells at the host's own lattice, with a Gaussian smearing of 0.1 eV and no vibrational terms. r²SCAN relaxed the atoms to about 0.025 eV/Å, and ran climbing-image elastic bands to 0.06, at the one k-point (¼, ¼, ¼) and without the program's default test that a top has only one unstable direction. Its energies are single points with a search for lower electronic states, on a shifted 2×2×2 mesh, with a smooth cutoff centred on 510 eV, and are extrapolated to no smearing. PBEsol and RPBE have the same structures, scaled to the host's volume in that functional, with no relaxation or search of their own, so a very low barrier can come out negative. They start from r²SCAN's state, or for a foreign guest from V to Ni afresh, with a moment on it.", "search": "The learned potential PET-MAD-S 1.6 tried 24 random vacancies, each with up to three of its nearest like atoms. 20 stayed open at both ends of a hop with a barrier, and each took its easiest such hop. r²SCAN ran 12 of them for the host's own atom, and these are among those that it confirmed. So they aren't a fair sample of all its sites, and probably favour that atom over a guest. A guest starts from that atom's band. The potential also relaxed three bowed paths for it, and r²SCAN ran the lowest that went another way, if that was about as low. Other neighbours' hops, and the vacancy's way back round the guest, weren't tried.", "definitions": "The substitution energy is that of exchanging a host atom for the guest, with both elements as reservoirs. It and the binding count from any lower state to which the host relaxed once its atom was put back (host_settled_by_eV). A vacancy's formation energy is against its own element too. The binding is positive where the guest makes the vacancy cheaper to form. The barrier is the path's top over its start. The activation over the host's own atom is the guest's barrier, less that atom's on the same hop and less the binding. An element's reference is its crystal, relaxed in each functional: hexagonal close-packed Zn; body-centred cubic Ta. A rate is (kT/h) exp(−barrier/kT), with that prefactor assumed, for a guest that is already at the start. It ignores the hop back, and so is no rate of diffusion. Neighbours lie within 0.45 Å of the sum of the two covalent radii. Charges and volumes are Bader's, and are null where the program warned of unstable basins at or beside the guest, and for Be, whose charges proved erratic. Moments are Hirshfeld's, and in a host that is otherwise no magnet a small one on the cell alone may be an artefact. atoms_near lists those within 3.6 Å of the guest, by their x, y and z from it in Å. band is at the one k-point, and gives each image's distance of the guest from its start in Å, and its energy in eV. Of the other bands, an unfinished one was usually stopped as too high, so its top is no saddle, and one to no well ends under 0.05 eV below its top. band's_warnings are the program's own codes. estimated_change_at_a_relaxed_volume_eV comes from the pressures and the bulk modulus, and isn't included in any value.", "lab_check": "This sort of host hasn't been checked. In metallic glasses, changes between guests in the main method's mean activation over the host's own atom missed those in measured activation energies of diffusion by 105% of their size.", "known_errors": "Sites differ, and one guest's barriers in one host scatter by a median 60% of their mean. A missed path leaves a barrier too high. Twice as many bowed paths from another seed moved 48 barriers by a mean of 0.000 eV (0.0% of their mean size). Going from the one k-point to the mesh moved 1309 barriers of voids and vacancies by a mean of 0.05 eV (5% of their mean size), and a 3×3×3 mesh then moved 16 voids' barriers by a mean of 0.02 eV (1% of their mean size). VASP's r²SCAN, on the same structures, differed from 23 barriers by a mean of 0.005 eV (0.5% of their mean size). The test of a top's order left 13 voids' barriers unchanged, 12 of them in metallic glasses. Three more, in trial cells of nitrides, gave no comparison, as the repeat found a lower start. No larger cell was tried.", "the_host": {"cells": "3 periodic cells with no surface, chosen from four or five for a low energy and no strong Bragg peak, though so small a cell can be partly ordered or demixed. Learned potentials quenched them from the melt (NEP89, under 1 GPa, at about 500 K/ps; PET-MAD-S 1.6 at about 200 K/ps), with springs to keep hot anions from pairing. The learned PET-MAD-S 1.6 annealed each briefly and kept whichever of 320 or more local disturbances, swaps of unlike atoms among them, lowered it, and r²SCAN relaxed it to about zero stress. Such a glass can still settle further, and a deposited film can be more porous, less pure or crystalline.", "atoms_in_a_cell": {"N": 56, "Si": 16, "Ta": 40}, "in_r²SCAN_without_spin": {"density_g_cm3": 10.23, "one_cell's_rough_bulk_modulus_GPa": 190, "states_at_the_Fermi_level_per_eV_and_atom": 0.2}}, "over_the_hops": {"on_Ta_sites": {"substitution_energy_eV": {"count": 1, "mean": {"r²SCAN": 1.48, "PBEsol": 1.77, "RPBE": 1.47}, "methods'_agreement_beyond_0.05_eV": {"on_each_member's_sign": {"agree": 1, "disagree": 0}}}, "binding_to_the_vacancy_eV": null, "barrier_eV": null, "activation_over_the_host's_own_atom_eV": null}}, "hops": [{"hop": 1, "cell": 2, "between_sites_of": "Ta", "no_barrier": "From both sites the guest relaxed to within 1 Å of one place, so it makes no hop between them.", "no_binding": "The guest's places with and without the vacancy are 2.8 Å apart, so the difference between two sites would count as binding.", "doubts": ["At the start, the guest lies over 1 Å from its place in the hop of the host's own atom."], "substitution_energy_eV": {"r²SCAN": 1.48, "PBEsol": 1.77, "RPBE": 1.47}, "barrier_of_the_host's_own_atom_eV": {"r²SCAN": 1.01, "PBEsol": 0.99, "RPBE": 1.01}, "vacancy's_formation_energy_with_no_guest_eV": {"r²SCAN": 2.25, "PBEsol": 2.56, "RPBE": 1.8}, "in_r²SCAN": {"with_no_vacancy": {"distance_from_the_site_Å": 0.1, "neighbours": {"N": {"count": 5, "shortest_Å": 2.13, "mean_Å": 2.24}, "Ta": {"count": 6, "shortest_Å": 2.76, "mean_Å": 2.95}}, "charge_e": 0.78, "volume_Å³": 10.6, "moment_μB": 0.0}, "at_the_start": {"neighbours": {"N": {"count": 4, "shortest_Å": 2.01, "mean_Å": 2.07}, "Si": {"count": 1, "shortest_Å": 2.75, "mean_Å": 2.75}, "Ta": {"count": 3, "shortest_Å": 2.98, "mean_Å": 3.15}}, "charge_e": 1.2, "volume_Å³": 10.5, "moment_μB": 0.0, "atoms_near": "N -1.17 1.57 -0.44; N 1.54 -0.86 -1.05; N -0.67 -1.98 -0.33; N -0.31 0.41 2.06; N 1.95 1.33 0.68; Si 0.71 -2.30 -1.34; Si 1.08 1.38 2.23; Ta -2.27 0.83 1.74; Ta 3.10 0.01 -0.53; N -2.35 -1.25 1.94; Ta -2.90 1.09 -1.22; Ta -2.77 -1.96 0.01; N -1.06 -0.71 -3.20; Ta -0.17 -3.39 1.10; Si -1.11 3.29 -0.86"}}}], "run_times": ["r²SCAN relaxations and elastic bands in our DFT code, for a hop into a vacancy (111 atoms): 35 s on one H200.", "searches for lower electronic states, and single points in r²SCAN, PBEsol and RPBE, in our DFT code, 3 runs (111 to 112 atoms): 42 to 115 s each on one H200.", "a search for paths on the learned potential PET-MAD-S 1.6 (111 atoms): 75 s on 4 vCPUs (AMD EPYC).", "r²SCAN relaxations and elastic bands in our DFT code, for a hop into a vacancy (111 atoms): 438 s on 16 vCPUs (Intel Xeon).", "searches for lower electronic states, and single points in r²SCAN, PBEsol and RPBE, in our DFT code, 2 runs (111 to 112 atoms): 870 to 1,857 s each on 16 vCPUs (AMD EPYC, AMD EPYC 9755).", "r²SCAN relaxations in our DFT code, of a guest on the host's site (112 atoms): 161 s on 8 vCPUs (AMD EPYC).", "r²SCAN relaxation of an element's crystal in our DFT code, 2 runs (1 to 2 atoms): 9 to 11 s each on 8 vCPUs (AMD EPYC).", "PBEsol relaxation of an element's crystal in our DFT code, 2 runs (1 to 2 atoms): 6 to 8 s each on 8 vCPUs (AMD EPYC).", "RPBE relaxation of an element's crystal in our DFT code, 2 runs (1 to 2 atoms): 7 to 9 s each on 8 vCPUs (AMD EPYC).", "searches for lower electronic states, and single points in r²SCAN, PBEsol and RPBE, in our DFT code (112 atoms): 43 s on one H100."]}